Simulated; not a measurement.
{"formula": "Ca2RuO4", "space_group": "P2_1/c", "property": "surface energy and work function", "of": {"face": "(1 1 -1)", "termination": "O, with Ca at 0.31 Å beneath it as cut"}, "method": {"name": "r²SCAN on a slab", "program": "dft", "known_error": "In our r²SCAN tests on four faces of Fe and Ni, work functions were 0.25 to 1.0 eV too low, and Fe's mean surface energy matched measurement; other magnets' are untested."}, "notes": ["The slab was started in the crystal's magnetic order, and no other was tried at the face.", "The surface stress is rough: in our test on one face of a metal, it went from 0.8 to 1.9 N/m with the mesh and the thickness.", "The moments are sizes, for each element's outermost atoms, however deep those lie. Each is within a sphere whose radius is about 0.4 of its atom's shortest bond, so a change in that bond at the face changes the value by that alone.", "The cut parts a slightly buckled plane of atoms, and a face that ends in the whole plane can have very different values.", "The cut breaks 24.6 Ca–O (2.35 to 2.74 Å) and 4.1 Ru–O (1.96 Å) bonds per nm², besides 4.1 Ca–O (3.08 Å) contacts, for the two new faces together.", "The slab is bare and stoichiometric. A learned potential (PET-OMat) chose its cut and starting positions, from which r²SCAN relaxed it. A reconstruction may have been missed, and no other thickness was tried.", "The remaining notes are on the crystal's structure and ground state.", "Without a U, r²SCAN can turn an insulating oxide or halide with moments into a metal.", "r²SCAN can give a metal moments that are too large, or that the real one lacks, and can choose the wrong order."], "caution": "The crystal's structure or ground state is in some doubt; see the notes after the results.", "values": {"surface_energy_J_per_m2": 1.28, "work_function_eV": 3.41, "tensile_surface_stress_averaged_over_directions_N_per_m": 0.6, "outer_atoms_move_out_from_slab_middle_A": {"O": -0.01}, "moment_within_spheres_of_topmost_atoms_μB": {"Ru": 1.11}, "their_moment_within_spheres_in_the_crystal_μB": {"Ru": 1.12}}, "structure": {"cell": {"a": 6.587, "b": 5.392, "c": 5.359, "beta": 112.57}, "sites": [["Ca", "4e", 0.3018, 0.0145, 0.6794], ["Ru", "2a", 0, 0, 0], ["O", "4e", 0.04, 0.6962, 0.8229], ["O", "4e", 0.3313, 0.0541, 0.1442]], "relaxed_in": "r²SCAN", "starting_structure": "a calculated one from the Materials Project", "slab": {"atoms": 56, "thickness_A": 14.4, "surface_cell": {"a": 6.71, "b": 7.6, "gamma": 72.7}}}, "ground_state": {"method": "r²SCAN", "program": "dft", "energy_above_hull_meV_per_atom": 24, "magnetic_order": "ferromagnetic"}, "notes_on_the_results": {"notes": ["The remaining notes are on the crystal's structure and ground state.", "The crystal's relaxation began in space group Cmce with 14 atoms in the primitive cell, and didn't keep that symmetry.", "The gap depends on the magnetic order: on the k-points of the final runs in r²SCAN, an order with opposed spins at +6.4 meV per Ru has a gap of about 0.6 eV, where the given order has none.", "The ground state leaves out spin–orbit coupling, which is strong on Ru, and can change or remove the moments, and with them the order and any gap."]}, "run_times": {"this_property": ["The learned potential PET-OMat, first guess at the structure, which DFT may not use (56 atoms): 6 s on 4 vCPUs (AMD EPYC).", "The learned potential PET-OMat, screening and relaxations of candidate slabs, 5 runs: from 14 s (at most 96 atoms) to 4.0 min (at most 163 atoms, 3 faces) on 16 vCPUs (AMD EPYC), summing to 9.6 min.", "r²SCAN relaxation in a fixed cell, 4 runs (spin-polarised, cell with vacuum): from 3.0 min (56 atoms, 30 k-points, 8 steps) to 8.5 min (112 atoms, 12 k-points, 6 steps) on 16 vCPUs (AMD EPYC), summing to 24 min.", "r²SCAN single point, 5 runs (spin-polarised): from 3.5 min (56 atoms, 72 k-points, cell with vacuum) to 8.0 min (56 atoms, 360 k-points) on 16 vCPUs (AMD EPYC), summing to 24 min.", "r²SCAN single point (112 atoms, 27 k-points, spin-polarised, cell with vacuum): 5.4 min on 32 vCPUs (AMD EPYC).", "Together these used 18 vCPU-hours.", "These runs were for 3 cuts of its faces together."]}}